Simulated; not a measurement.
{"formula": "SrTa2O6", "space_group": "Pnma", "property": "quasiparticle band gap", "method": {"name": "G₀W₀ from r²SCAN, without phonons or spin–orbit coupling, but for the values that name the coupling", "program": "dft", "known_error": "In our tests on 47 oxides of early transition metals, G₀W₀ from r²SCAN was nearly always too wide: by 0.3 eV on average against ten band gaps, and by 1.2 against 37 edges of absorption. With Ti, V or Cr that is probably partly because our basis is incomplete."}, "notes": ["For the gap with spin–orbit coupling, each band edge is moved as the coupling moves it in r²SCAN.", "Excitons absorb light below this gap: by some tens of meV in a covalent semiconductor, by up to several tenths of an eV in an oxide, and by 1 to 4 eV where molecular ions or separate groups, such as NO₂⁻ or VO₄³⁻, hold them.", "The DFT code gives the quasiparticle levels, and our own scripts extrapolate them in plane waves and k-points and interpolate them onto a denser mesh of k-points.", "Coordinates of k are in the reciprocal axes of the conventional cell."], "caution": "Some of these results are doubtful; see the notes after them.", "values": {"band_gap_eV": 5.3, "gap_type": "direct, or nearly so", "valence_top_at": "Γ", "conduction_bottom_at": "Γ", "least_direct_gap_eV": 5.3, "numerical_error_eV": 0.08, "quasiparticle_weight_at_valence_top": 0.76, "quasiparticle_weight_at_conduction_bottom": 0.81, "gap_between_the_same_states_in_r²SCAN_eV": 3.83, "gap_between_the_same_states_with_bare_exchange_eV": 14.0, "band_gap_with_spin_orbit_eV": 5.27, "least_direct_gap_with_spin_orbit_eV": 5.27}, "measured": ["Measured: band gap 4.4 eV (powder, diffuse-reflection absorption spectroscopy).", "Measured: band gap 4.4 eV (orthorhombic)."], "structure": {"cell": {"a": 11.044, "b": 7.638, "c": 5.625}, "sites": [["Sr", "4c", 0.0394, 0.25, 0.0378], ["Ta", "8d", 0.1426, 0.5043, 0.5354], ["O", "4c", 0.1461, 0.25, 0.4695], ["O", "4c", 0.3702, 0.25, 0.1384], ["O", "8d", 0.0242, 0.5337, 0.2819], ["O", "8d", 0.2134, 0.0489, 0.859]], "relaxed_in": "r²SCAN", "starting_structure": "a measured one from the Crystallography Open Database"}, "ground_state": {"method": "r²SCAN", "program": "dft", "energy_above_hull_meV_per_atom": 0, "band_gap_eV": 3.83, "band_gap_with_spin_orbit_eV": 3.8, "magnetic_order": "none"}, "notes_on_the_results": {"notes": ["Other k-points, in another valley or along a flat band, lie so near an edge in energy that whether the gap is direct is too close to tell. Taken at face value, the valence band is 0.02 eV lower at a point near k = (0.33, 0.17, 0.08) than at Γ.", "On 16 k-points, with the screening and the empty bands cut off at 100 eV, G₀W₀'s gap is an unconverged 4.97 eV. Extrapolating the mesh, from 8 and 16 points, changes that by 0.00 eV. Extrapolating the basis, by runs with harder PAW files and cutoffs of up to 260 eV on a coarser mesh, and by a remainder that is fitted to higher cutoffs in small cells, changes it by +0.33 eV. The numerical error is about ±0.08 eV, mostly from the basis."]}, "run_times": {"this_property": ["G₀W₀@r²SCAN quasiparticle energies with their ground state, 3 runs (36 atoms): from 47 s (8 k-points, 1,221 bands, 100 eV screening cutoff) to 7.0 min (16 k-points, 1,221 bands, 100 eV screening cutoff) on 16 vCPUs, summing to 12 min.", "G₀W₀@r²SCAN quasiparticle energies with their ground state, 2 runs (36 atoms, 2 k-points): 45 s (1,221 bands, 100 eV screening cutoff) and 84 s (1,359 bands, 105 eV screening cutoff) on 4 vCPUs (AMD EPYC).", "G₀W₀@r²SCAN quasiparticle energies with their ground state (36 atoms, 2 k-points, 4,717 bands, 260 eV screening cutoff): 3.9 min on 60 vCPUs (AMD EPYC).", "r²SCAN single point with band energies (36 atoms, 24 k-points, bands at 2 k-points): 19 s on 4 vCPUs (AMD EPYC).", "r²SCAN+SOC single point with band energies (36 atoms, 24 k-points, with a search for the band edges over many further k-points): 36 s on 16 vCPUs (AMD EPYC).", "Together these used 7.4 vCPU-hours."]}}